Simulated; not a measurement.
{"formula": "RbTlTe5", "space_group": "Cm", "property": "orbital make-up of the electronic states", "method": {"name": "r²SCAN+rVV10, with Löwdin's projections of the states", "program": "our DFT code", "known_error": "In our tests on 61 crystals, our DFT code and VASP agreed within 0.05 eV on a centre and 1 point on a share nine times in ten, but another choice of orbitals often changes a share by 10 to 60% of itself, and typically moves a centre by 0.1 eV, or by 0.3 for an early metal's d and 0.7 for a metal's p."}, "notes": ["Our DFT code projects the states on free atoms' orbitals, made orthogonal by Löwdin's method, and our own script averages over energy, so counts and shares are approximate.", "A shell's centre is the mean energy of the middle 80% of its filled states, over all its element's atoms, and its marks are the means around their 10% and 90% points. Its count includes its share of the bonds, so a formally empty shell has one too.", "Energies are from the valence-band top, and states are counted down to −17 eV. A shell may have gaps between its marks, so its centre is a mean and needn't be a level. Weight in a distant band can pull a mark far out, and the centre too.", "The shares of the highest filled and the lowest empty state are means over any states that are degenerate with them. Those within 0.3 eV can differ, since a flatter band nearby can outweigh that state.", "The rest of the states lies in shells that aren't named, such as most elements' outer s, or in no orbital, as between the atoms. Most metals' empty p shells aren't projected on, so their neighbours' counts and shares take in part of that weight.", "These states are calculated without spin–orbit coupling, which would split Rb 4p, Te 5p and Tl 6p, and could mix or swap the make-up of the band edges.", "The remaining notes are on the crystal's structure and ground state.", "The ground state's two gaps alone don't show whether spin–orbit coupling has inverted the bands."], "caution": "The crystal's structure or ground state is in some doubt; see the notes after the results.", "structure": {"cell": {"a": 11.394, "b": 8.945, "c": 5.651, "beta": 116.57}, "sites": [["Rb", "2a", 0, 0, 0], ["Tl", "2a", 0.3806, 0, 0.7112], ["Te", "2a", 0.6846, 0, 0.3397], ["Te", "4b", 0.0832, 0.2588, 0.5833], ["Te", "4b", 0.278, 0.249, 0.1097]], "relaxed_in": "r²SCAN+rVV10", "starting_structure": "a calculated one from the Open Quantum Materials Database"}, "values": {"filled_shells": {"Rb 4p": {"electrons_per_atom": 6.0, "centre_eV": -11.42, "lower_mark_eV": -11.7, "upper_mark_eV": -11.2}, "Tl 6s": {"electrons_per_atom": 1.9, "centre_eV": -5.4, "lower_mark_eV": -6.1, "upper_mark_eV": -2.0}, "Tl 6p": {"electrons_per_atom": 1.1, "centre_eV": null, "lower_mark_eV": null, "upper_mark_eV": -1.1}, "Te 5s": {"electrons_per_atom": 1.9, "centre_eV": -11.17, "lower_mark_eV": -12.9, "upper_mark_eV": -7.2}, "Te 5p": {"electrons_per_atom": 4.2, "centre_eV": -2.71, "lower_mark_eV": -5.9, "upper_mark_eV": -0.8}}, "shares_within_0.3_eV_of_the_valence_band_top_percent": {"Te 5p": 97, "Tl 6p": 1, "Te 5s": 1, "the rest": 2}, "shares_within_0.3_eV_of_the_conduction_band_bottom_percent": {"Te 5p": 79, "Te 5s": 10, "Tl 6p": 7, "the rest": 3}, "shares_of_the_highest_filled_state_percent": {"Te 5p": 98, "the rest": 1}, "shares_of_the_lowest_empty_state_percent": {"Te 5p": 75, "Te 5s": 12, "Tl 6p": 10, "the rest": 4}}, "ground_state": {"method": "r²SCAN+rVV10", "program": "our DFT code", "energy_above_hull_meV_per_atom": 9, "magnetic_order": "none"}, "notes_on_the_results": {"notes": ["Part of Tl 6p lies far down, among the s bands, which pull its lower mark down to −12.1 eV, and can pull its centre too, which comes out at −3.78 eV, so neither is given as a value.", "The highest energy at which Rb 4p holds most of the states is −11.21 eV, with no empty range between that and the next filled states.", "The remaining notes are on the crystal's structure and ground state.", "In r²SCAN+rVV10, a gap as narrow as this crystal's is often half the real one, or less."]}, "run_times": {"this_property": ["Our DFT code, r²SCAN+rVV10 single point with density of states (7 atoms, 150 k-points, 891-point k-mesh for the density of states): 74 s on 16 vCPUs (Intel Xeon)."]}}